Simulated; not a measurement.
{"formula": "ZrRh2Pt8", "space_group": "C2/m", "property": "orbital make-up of the electronic states", "method": {"name": "r²SCAN, with Löwdin's projections of the states", "program": "our DFT code", "known_error": "In our tests on 61 crystals, our DFT code and VASP agreed within 0.05 eV on a centre and 1 point on a share nine times in ten, but another choice of orbitals often changes a share by 10 to 60% of itself, and typically moves a centre by 0.1 eV, or by 0.3 for an early metal's d and 0.7 for a metal's p."}, "notes": ["Our DFT code projects the states on free atoms' orbitals, made orthogonal by Löwdin's method, and our own script averages over energy, so counts and shares are approximate.", "A shell's centre is the mean energy of the middle 80% of its filled states, over all its element's atoms, and its marks are the means around their 10% and 90% points. Its count includes its share of the bonds, so a formally empty shell has one too.", "Energies are from the Fermi level, and states are counted down to −12 eV, or −17 for Zr 4d. A shell may have gaps between its marks, so its centre is a mean and needn't be a level. Weight in a distant band can pull a mark far out, and the centre too.", "Densities of states are of both spins, and are converged to about 5%, except beside narrow peaks and in dips. Those at the Fermi level are averaged over about 0.1 eV, so beside a steep edge they take in its tail.", "The rest of the states lies in shells that aren't named, such as most elements' outer s, or in no orbital, as between the atoms. Most metals' empty p shells aren't projected on, so their neighbours' counts and shares take in part of that weight.", "These states are calculated without spin–orbit coupling, which would split Pt 5d.", "The remaining notes are on the crystal's structure and ground state.", "The magnetic orders were compared without spin–orbit coupling, which is strong on Rh, and can change which is lowest.", "r²SCAN can give a metal moments that are too large, or that the real one lacks, and can choose the wrong order."], "values": {"filled_shells": {"Zr 4d": {"electrons_per_atom": 2.9, "centre_eV": -3.7, "lower_mark_eV": -6.4, "upper_mark_eV": -1.0}, "Rh 4d": {"electrons_per_atom": 8.2, "centre_eV": -2.6, "lower_mark_eV": -5.5, "upper_mark_eV": -0.4}, "Pt 5d": {"electrons_per_atom": 8.9, "centre_eV": -3.52, "lower_mark_eV": -5.9, "upper_mark_eV": -0.9}}, "states_at_the_fermi_level_per_eV_per_atom": 1.03, "mean_states_per_eV_per_atom_in_ranges_from_the_fermi_level": {"−1.5 to 0 eV": 1.13, "−0.3 to 0 eV": 1.14, "0 to 0.3 eV": 0.99, "0 to 1.5 eV": 0.6}, "shares_at_the_fermi_level_percent": {"Pt 5d": 62, "Rh 4d": 30, "Zr 4d": 2, "the rest": 6}, "states_at_the_fermi_level_per_eV_per_atom_of_its_element": {"Zr 4d": 0.22, "Rh 4d": 1.7, "Pt 5d": 0.88}}, "structure": {"cell": {"a": 14.263, "b": 3.936, "c": 6.279, "beta": 105.42}, "sites": [["Zr", "2a", 0, 0, 0], ["Rh", "4i", 0.2764, 0, 0.3713], ["Pt", "4i", 0.094, 0, 0.4479], ["Pt", "4i", 0.1838, 0, 0.9151], ["Pt", "4i", 0.3637, 0, 0.8148], ["Pt", "4i", 0.4524, 0, 0.275]], "relaxed_in": "r²SCAN", "starting_structure": "a calculated one from the Alexandria database"}, "ground_state": {"method": "r²SCAN", "program": "our DFT code", "energy_above_hull_meV_per_atom": 42, "magnetic_order": "ferromagnetic"}, "notes_on_the_results": {"notes": ["Within 1.5 eV of the Fermi level the density of states, per eV and atom and averaged over about 0.1 eV, is highest (1.23) at the lower end of that range. Within 1.5 eV of the Fermi level it is lowest (0.39) at +1.00 eV."]}, "run_times": {"this_property": ["Our DFT code, r²SCAN single point with density of states (11 atoms, 486 k-points, 3,179-point k-mesh for the density of states, spin-polarised): 3.8 min on 16 vCPUs (Intel Xeon)."]}}